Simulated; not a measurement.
{"subject": "A step of wet etching: the Si–N bond of SiF₃–NHSiH₃, attacked in water by HF, with no further water molecules", "context": "The cluster is a free molecule that stands for one site of silicon nitride, with no lattice to hold it. The etchant is met in dilute HF. Clusters and etchants are crossed systematically, so this needn't be a workable etch, and one step's rate isn't a film's etch rate.", "cluster_smiles": "F[Si:1](F)(F)[NH:2][SiH3]", "etchant_smiles": "[FH:3]", "numbered_atoms": "1 is the centre, 2 leaves it, and 3 or an atom like it attacks. Protons on N, O, S and halogens are free to move, so the names are of the starting forms.", "total_charge": 0, "method": {"search": "A learned potential (OrbMol-v2), with a correction for the solvent that we fitted to DFT, searched at random for the complexes, intermediates and saddles, with protons passing directly or by way of the other molecules. It kept only paths on which the named etchant breaks the named bond, though a water may bind the centre too, and which leave the cluster's other bonds whole. So an attack by another of the molecules, on another bond or on a capping group may be faster. Most of that search ran on a quicker network that we taught to copy the potential, which then refined the lowest. All structures are closed shells, so no path by way of radicals, or of the solid's own electrons and holes, was searched.", "structures_and_vibrations": "B3LYP-D4 in PySCF, in a C-PCM continuum of water with SMD's radii (but at least 2 Å for metals), then converged the lowest candidates, followed each saddle downhill to both its ends by relaxations in short steps, and gave the vibrations, by differences of its forces. Its basis is def2-SVP on H to F, and def2-TZVP on heavier atoms without the main groups' f functions, with diffuse functions on N, chalcogens and halogens. Every structure, vibration and energy here is from DFT or beyond. ", "energies": "Final energies are single points by PySCF, in the def2-TZVPD basis with density fitting, in SMD's continuum of water at 25 °C, with SMD18's radii for Br and I and at least 2 Å for each metal. Elements past Kr have def2's scalar-relativistic core potentials, and there is no other relativity, no spin–orbit coupling and no counterpoise correction. The second continuum is C-PCM, with 1.2 times the van der Waals radii (1.32 Å for H, and at least 2.4 Å for metals) and no surface tensions. The values in a vacuum are on the same structures. There most ions with two or more negative charges don't bind their last electrons, which only the basis holds in. CCSD(T) is a composite estimate of its basis limit in a vacuum, with ωB97M-V's solvation energy added: Hartree–Fock in quadruple zeta, MP2's correlation extrapolated from triple and quadruple zeta (both by PySCF), and Psi4's DLPNO-CCSD(T) less its local MP2 in triple zeta, with its normal cut-offs, but for a tight one on pairs and looser ones on triples. The bases are jun-cc-pV(n+d)Z for H, B to F and Al to Cl, cc-pwCVnZ for the d block, and aug-cc-pwCVnZ less its highest diffuse shell for the heavier p block, with core potentials from Cu on. The d block's outer cores and the heavier p block's d shells are correlated, and other cores are frozen. On 14 small reactions of ours, the local approximation was 0.014 eV (0.6% of their mean size) from canonical CCSD(T) on average, and at most 0.04 eV (3%), and bound every complex a little too weakly. ωB97M-V was repeated in def2-QZVPPD, as a check of the basis. Psi4 repeated ωB97M-V as a second code, with PCMSolver's IEF-PCM on the same spheres, in the median of five tilings. It began from PySCF's orbitals in a small basis, and took from PySCF SMD's surface tensions and any core potentials' integrals.", "charges_and_bond_orders": "Charges, Wiberg's bond orders (both in intrinsic atomic orbitals) and frontier levels are ωB97M-V's in SMD. Atoms are numbered by their lines in that point's own structure, and angles are in degrees.", "free_energies": "A free energy adds to each method's energy the zero-point and thermal terms of a rigid rotor and harmonic oscillator, with Grimme's free-rotor entropy for soft modes, at 1 mol/L. Each state is the lowest arrangement that was found for it, with no symmetry number or entropy of conformers, so values are for one bond. Changes of conformer and of hydrogen bonds, the moves of protons away from an intermediate's centre or within the reactants' and products' complexes, and a metal's uptake of water are all taken to be fast.", "barriers_and_rates": "The barrier is the largest rise in free energy along the path, from the separate reactants, their complex, or any intermediate that is reached before that rise's top. B3LYP-D4, with estimated thermal terms, judges which minima off the path are so reached. But where such a minimum seemed deep enough to raise the barrier, and its way in lay within about 30 kJ/mol of that top, ωB97M-V at 25 °C settles it for all methods. Every method's barrier is along the path that is lowest by ωB97M-V, which needn't be its own lowest. Rates are Eyring's, with no tunnelling or recrossing. The continuum is that of pure water at 25 °C at every temperature, which is a rough stand-in for a hot or concentrated bath, and its own entropy is counted in the energy. Bringing molecules together costs a gas's entropy here, so a barrier from the separate reactants probably grows too fast with temperature, by roughly 15 kJ/mol in 100 K, and these rates give no reliable activation energy."}, "known_errors": "These calculations missed their check against measurements, in every method. On 31 measured rates of molecules in water, ωB97M-V's barriers are 13 kJ/mol (17%) off on average, which is over a hundredfold in rate. It orders 49 of 53 clearly different pairs of molecules' rates rightly, but its differences are about as far off as the measured ones are large. Against 19 etch rates of Si, Ge and their compounds, each taken as one site's barrier, it's 27 kJ/mol (30%) off, and orders only 16 of 21 clear pairs rightly, so it doesn't predict selectivities. Its 22 activation energies are 30 kJ/mol (51%) too low on average. No molecule tested an oxidation, fluoride's attack on Si, or any bond of Si or Ge but Si–O, and nothing tested HfO₂, ZrO₂, a low-k film or any III–V compound but AlN. For Si–N bonds, ωB97M-V's barriers are 38 kJ/mol (40%) too low on average against six etch rates of silicon nitride, and they wrongly make it faster than silica in dilute HF. In our own tests, three new searches in place of the one, with an earlier and less thorough way of following them up, moved 102 barriers by 4 kJ/mol (6%) on average, 13 of them by over 10, and by at most 26. Converging and vibrating the structures again in a triple-zeta basis on every atom moved 21 smaller cases' barriers by 1.2 kJ/mol (1.4%) on average, and by at most 4. The forces leave out the grid's response. Adding it, on a finer grid, moved 34 structures' free energies by 0.3 kJ/mol on average (0.4% of a typical barrier), and by at most 3.", "separate_reactants": {"about": "The zero of every level is the cluster alone at 1 mol/L, and the etchant together with its waters at 1 mol/L, each in the continuum.", "cluster": {"centre": "Si2", "centre's_charge": 2.09, "centre's_neighbours": [{"atoms": "Si2–N5", "group": "NH(Si), which leaves", "length_ang": 1.665, "bond_order": 0.86, "charge": -1.22, "hydrogen_bonds_accepted": 0}, {"atoms": "Si2–F1", "group": "F", "length_ang": 1.595, "bond_order": 0.65, "charge": -0.57, "hydrogen_bonds_accepted": 0, "angle_from_the_leaving_atom": 115}, {"atoms": "Si2–F3", "group": "F", "length_ang": 1.59, "bond_order": 0.65, "charge": -0.57, "hydrogen_bonds_accepted": 0, "angle_from_the_leaving_atom": 111}, {"atoms": "Si2–F4", "group": "F", "length_ang": 1.592, "bond_order": 0.65, "charge": -0.57, "hydrogen_bonds_accepted": 0, "angle_from_the_leaving_atom": 113}], "highest_filled_eV": -10.574, "lowest_empty_eV": 0.729, "imaginary_modes_counted_as_real_per_cm": ["52i"]}, "etchant_with_its_waters": {"molecules": "HF", "highest_filled_eV": -14.328}}, "mechanism": "associative: the centre takes a new group, and the bond breaks afterwards", "lowest_path_found": [{"point": "the reactants' complex", "molecules": "Si₂H₄NF₃ + HF", "free_energy_at_25_C_kJ_per_mol": {"ωB97M-V": 23.1, "PBE0-D3(BJ)": 18.9, "r²SCAN-D4": 17.6, "LC-ωPBE-D3(BJ)": 22.8, "CCSD(T)": 24.7, "ωB97M-V in C-PCM": 23.2}, "energy_without_thermal_terms_by_ωB97M-V_kJ_per_mol": -12.9, "centre": "Si2", "centre's_charge": 2.1, "centre's_neighbours": [{"atoms": "Si2–N5", "group": "NH(Si), which leaves", "length_ang": 1.691, "bond_order": 0.8, "charge": -1.19, "hydrogen_bonds_accepted": 1}, {"atoms": "Si2–F1", "group": "F", "length_ang": 1.585, "bond_order": 0.67, "charge": -0.56, "hydrogen_bonds_accepted": 0, "angle_from_the_leaving_atom": 111}, {"atoms": "Si2–F3", "group": "F", "length_ang": 1.588, "bond_order": 0.66, "charge": -0.56, "hydrogen_bonds_accepted": 0, "angle_from_the_leaving_atom": 115}, {"atoms": "Si2–F4", "group": "F", "length_ang": 1.585, "bond_order": 0.66, "charge": -0.56, "hydrogen_bonds_accepted": 0, "angle_from_the_leaving_atom": 110}]}, {"point": "saddle 1", "what": "Between the two ends of its descents, Si2–F7 forms and H12 moves from F7 to N5.", "unstable_mode_per_cm": "421i", "that_mode_mostly_changes": ["F7–H12", "N5–H12"], "free_energy_at_25_C_kJ_per_mol": {"ωB97M-V": 82.3, "PBE0-D3(BJ)": 79.2, "r²SCAN-D4": 71.3, "LC-ωPBE-D3(BJ)": 80.5, "CCSD(T)": 92.4, "ωB97M-V in C-PCM": 85.9}, "energy_without_thermal_terms_by_ωB97M-V_kJ_per_mol": 46.2, "centre": "Si2", "centre's_charge": 2.1, "centre's_neighbours": [{"atoms": "Si2–N5", "group": "NH₂(Si), which leaves", "length_ang": 1.765, "bond_order": 0.64, "charge": -1.04, "hydrogen_bonds_accepted": 0}, {"atoms": "Si2–F1", "group": "F", "length_ang": 1.597, "bond_order": 0.64, "charge": -0.57, "hydrogen_bonds_accepted": 0, "angle_from_the_leaving_atom": 105}, {"atoms": "Si2–F3", "group": "F", "length_ang": 1.578, "bond_order": 0.69, "charge": -0.55, "hydrogen_bonds_accepted": 0, "angle_from_the_leaving_atom": 115}, {"atoms": "Si2–F4", "group": "F", "length_ang": 1.579, "bond_order": 0.68, "charge": -0.55, "hydrogen_bonds_accepted": 0, "angle_from_the_leaving_atom": 113}, {"atoms": "Si2–F7", "group": "F", "length_ang": 2.418, "bond_order": 0.15, "charge": -0.72, "hydrogen_bonds_accepted": 1, "angle_from_the_leaving_atom": 67}], "other_changing_bonds": [{"atoms": "N5–H12", "length_ang": 1.145, "bond_order": 0.58}, {"atoms": "F7–H12", "length_ang": 1.352, "bond_order": 0.23}]}, {"point": "intermediate 1", "what": "an adduct", "molecules": "Si₂H₅NF₄", "free_energy_at_25_C_kJ_per_mol": {"ωB97M-V": -51.7, "PBE0-D3(BJ)": -49.7, "r²SCAN-D4": -58.8, "LC-ωPBE-D3(BJ)": -52.0, "CCSD(T)": -47.7, "ωB97M-V in C-PCM": -48.1}, "energy_without_thermal_terms_by_ωB97M-V_kJ_per_mol": -101.0, "centre": "Si2", "centre's_charge": 2.08, "centre's_neighbours": [{"atoms": "Si2–N5", "group": "NH₂(Si), which leaves", "length_ang": 1.948, "bond_order": 0.46, "charge": -0.95, "hydrogen_bonds_accepted": 0}, {"atoms": "Si2–F1", "group": "F", "length_ang": 1.651, "bond_order": 0.58, "charge": -0.61, "hydrogen_bonds_accepted": 0, "angle_from_the_leaving_atom": 179}, {"atoms": "Si2–F3", "group": "F", "length_ang": 1.624, "bond_order": 0.6, "charge": -0.59, "hydrogen_bonds_accepted": 0, "angle_from_the_leaving_atom": 87}, {"atoms": "Si2–F4", "group": "F", "length_ang": 1.62, "bond_order": 0.61, "charge": -0.59, "hydrogen_bonds_accepted": 0, "angle_from_the_leaving_atom": 88}, {"atoms": "Si2–F7", "group": "F", "length_ang": 1.62, "bond_order": 0.61, "charge": -0.59, "hydrogen_bonds_accepted": 0, "angle_from_the_leaving_atom": 88}]}, {"point": "held point 1", "what": "No lower saddle was found for this part, in which Si2–N5 breaks. In its place this is the structure relaxed with Si2–N5 held apart, from which DFT falls to the bonded side when it's let go.", "force_left_on_that_bond_eV_per_ang": 0.13, "free_energy_at_25_C_kJ_per_mol": {"ωB97M-V": -13.9, "PBE0-D3(BJ)": -11.3, "r²SCAN-D4": -21.7, "LC-ωPBE-D3(BJ)": -8.2, "CCSD(T)": -15.2, "ωB97M-V in C-PCM": -15.8}, "energy_without_thermal_terms_by_ωB97M-V_kJ_per_mol": -46.0, "centre": "Si2", "centre's_charge": 2.22, "centre's_neighbours": [{"atoms": "Si2–N5", "group": "NH₂(Si), which leaves", "length_ang": 3.816, "bond_order": 0, "charge": -1.04, "hydrogen_bonds_accepted": 0}, {"atoms": "Si2–F1", "group": "F", "length_ang": 1.573, "bond_order": 0.68, "charge": -0.56, "hydrogen_bonds_accepted": 0, "angle_from_the_leaving_atom": 178}, {"atoms": "Si2–F3", "group": "F", "length_ang": 1.571, "bond_order": 0.68, "charge": -0.56, "hydrogen_bonds_accepted": 0, "angle_from_the_leaving_atom": 69}, {"atoms": "Si2–F4", "group": "F", "length_ang": 1.571, "bond_order": 0.68, "charge": -0.56, "hydrogen_bonds_accepted": 0, "angle_from_the_leaving_atom": 72}, {"atoms": "Si2–F7", "group": "F", "length_ang": 1.571, "bond_order": 0.68, "charge": -0.55, "hydrogen_bonds_accepted": 0, "angle_from_the_leaving_atom": 72}]}, {"point": "the products' complex", "molecules": "SiF₄ + SiH₅N", "free_energy_at_25_C_kJ_per_mol": {"ωB97M-V": -14.8, "PBE0-D3(BJ)": -11.9, "r²SCAN-D4": -22.8, "LC-ωPBE-D3(BJ)": -8.9, "CCSD(T)": -15.6, "ωB97M-V in C-PCM": -15.0}, "energy_without_thermal_terms_by_ωB97M-V_kJ_per_mol": -46.7, "centre": "Si2", "centre's_charge": 2.21, "centre's_neighbours": [{"atoms": "Si2–N5", "group": "NH₂(Si), which leaves", "length_ang": 4.065, "bond_order": 0, "charge": -1.05, "hydrogen_bonds_accepted": 0}, {"atoms": "Si2–F1", "group": "F", "length_ang": 1.572, "bond_order": 0.68, "charge": -0.55, "hydrogen_bonds_accepted": 0}, {"atoms": "Si2–F3", "group": "F", "length_ang": 1.571, "bond_order": 0.68, "charge": -0.56, "hydrogen_bonds_accepted": 0}, {"atoms": "Si2–F4", "group": "F", "length_ang": 1.573, "bond_order": 0.69, "charge": -0.56, "hydrogen_bonds_accepted": 0}, {"atoms": "Si2–F7", "group": "F", "length_ang": 1.571, "bond_order": 0.68, "charge": -0.56, "hydrogen_bonds_accepted": 0}]}], "barrier": {"at_25_C_kJ_per_mol": {"ωB97M-V": 82.3, "PBE0-D3(BJ)": 79.2, "r²SCAN-D4": 71.3, "LC-ωPBE-D3(BJ)": 80.5, "CCSD(T)": 92.4, "ωB97M-V in C-PCM": 85.9}, "range_over_the_methods_kJ_per_mol": 21.1, "that_range_as_percent_of_ωB97M-V's_barrier": 26, "by_ωB97M-V_it_runs": "from the separate reactants to saddle 1", "its_parts_by_ωB97M-V_kJ_per_mol": {"energy_in_a_vacuum": 80.8, "the_continuum": -34.6, "zero_point_energy": 5.3, "thermal_enthalpy": -3.2, "minus_T_times_entropy": 34.0}, "the_same_rise_by_the_structures'_B3LYP-D4_kJ_per_mol": 79.9, "the_same_rise_in_repeats_kJ_per_mol": {"ωB97M-V/def2-QZVPPD": 85.5, "ωB97M-V by Psi4": 82.4}}, "rates": [{"celsius": 25, "barrier_by_ωB97M-V_kJ_per_mol": 82.3, "log10_of_the_rate_per_second_with_1_mol_per_L_of_etchant": {"ωB97M-V": -1.6, "PBE0-D3(BJ)": -1.1, "r²SCAN-D4": 0.3, "LC-ωPBE-D3(BJ)": -1.3, "CCSD(T)": -3.4, "ωB97M-V in C-PCM": -2.2}, "log10_of_the_dilute_rate_constant_from_the_separate_reactants_by_ωB97M-V_L_per_mol_s": -1.6}, {"celsius": 80, "barrier_by_ωB97M-V_kJ_per_mol": 88.7, "log10_of_the_rate_per_second_with_1_mol_per_L_of_etchant": {"ωB97M-V": -0.2, "PBE0-D3(BJ)": 0.2, "r²SCAN-D4": 1.4, "LC-ωPBE-D3(BJ)": 0.0, "CCSD(T)": -1.7, "ωB97M-V in C-PCM": -0.8}}], "net_reaction": {"about": "That bond's reaction with the neutral reagent, between separate molecules in the continuum with no explicit water, each at 1 mol/L but for water, which is pure. Against eight measured equilibria, ωB97M-V's net reactions are 28 kJ/mol (109%) too favourable for the four in which HF replaces a borate's OH, and 6 (47%) off on average for the rest. Against the NBS tables (Wagman et al., J. Phys. Chem. Ref. Data 11, Suppl. 2, 1982), ωB97M-V in SMD hydrates a lone HF 14 kJ/mol (43%) too weakly, and a water 4 kJ/mol (16%) too strongly, which by itself makes the side with HF too high.", "smiles": "F + F[Si](F)(F)N[SiH3] >> F[Si](F)(F)F + N[SiH3]", "free_energy_at_25_C_kJ_per_mol": {"ωB97M-V": -42.2, "PBE0-D3(BJ)": -39.2, "r²SCAN-D4": -49.1, "LC-ωPBE-D3(BJ)": -36.0, "CCSD(T)": -45.0, "ωB97M-V in C-PCM": -45.2}, "energy_without_thermal_terms_by_ωB97M-V_kJ_per_mol": -36.1}, "starts_in_the_search": 18150, "series": ["Si–NHSiH₃, with NH₂ or F on the centre, in which what changes is the number of F groups on the centre", "Si–NHSiH₃, with OH or F on the centre, in which what changes is the number of F groups on the centre", "SiF–NHSiH₃, with F or NHSiH₃ on the centre, in which what changes is the number of NHSiH₃ groups on the centre", "SiF₃ bound to N, in which what changes is the group that leaves", "SiF₃ bound to SiH₃ through a bridge, in which what changes is the bridge", "SiF₃–NHSiH₃ with each etchant"], "structures_ang": {"the separate cluster": ["F -2.493 -0.786 0.443", "Si -0.960 -1.150 0.191", "F -0.866 -1.523 -1.352", "F -0.737 -2.488 1.025", "N 0.131 0.044 0.590", "Si 0.981 1.204 -0.412", "H 0.312 0.137 1.595", "H 0.671 2.580 0.040", "H 0.517 0.998 -1.800", "H 2.444 0.985 -0.320"], "the reactants' complex": ["F -0.230 -0.550 -2.692", "Si -0.839 -0.520 -1.228", "F -2.336 -0.014 -1.385", "F -0.932 -2.011 -0.697", "N 0.126 0.407 -0.194", "Si -0.093 0.550 1.573", "F 2.616 -0.629 -0.458", "H 0.388 1.308 -0.618", "H 1.226 0.862 2.160", "H -0.594 -0.764 2.026", "H -1.065 1.622 1.877", "H 1.732 -0.261 -0.363"], "saddle 1": ["F 0.580 -2.216 0.574", "Si -0.546 -1.102 0.778", "F -0.934 -1.258 2.299", "F -1.671 -1.538 -0.240", "N 0.241 0.418 0.347", "Si 0.923 0.744 -1.323", "F -1.998 0.821 0.985", "H 0.934 0.687 1.065", "H 2.147 -0.066 -1.452", "H 1.186 2.193 -1.357", "H -0.140 0.320 -2.252", "H -0.721 0.996 0.575"], "intermediate 1": ["F 1.769 0.080 -2.551", "Si 0.923 0.310 -1.151", "F 1.392 -1.126 -0.556", "F 1.748 1.655 -0.785", "N -0.068 0.564 0.507", "Si -1.128 -0.798 1.098", "F -0.489 0.438 -1.934", "H 0.609 0.795 1.248", "H -0.251 -1.706 1.859", "H -2.168 -0.192 1.953", "H -1.709 -1.443 -0.094", "H -0.629 1.422 0.407"], "held point 1": ["F -0.664 -3.044 2.377", "Si -0.148 -1.890 1.441", "F -0.415 -2.288 -0.055", "F 1.393 -1.691 1.678", "N 1.048 0.852 -0.928", "Si -0.507 1.594 -0.997", "F -0.917 -0.565 1.789", "H 1.852 1.412 -0.646", "H -1.525 0.526 -1.161", "H -0.727 2.321 0.277", "H -0.708 2.571 -2.108", "H 1.319 0.202 -1.666"], "the products' complex": ["F -1.437 -0.026 -1.229", "Si -1.546 -1.492 -0.674", "F -0.568 -2.435 -1.465", "F -3.021 -2.003 -0.870", "N 0.419 1.575 1.129", "Si 1.604 0.871 0.096", "F -1.197 -1.522 0.857", "H -0.493 1.815 0.742", "H 2.897 0.834 0.822", "H 1.718 1.707 -1.125", "H 1.321 -0.525 -0.355", "H 0.305 1.201 2.071"]}, "run_times": ["search by a learned potential (OrbMol-v2) plus a model of solvation (12 atoms): 905 s on 16 vCPUs (AMD EPYC).", "convergence of saddles, with the descents to their ends, by B3LYP-D4 in C-PCM water, in PySCF, 2 runs (12 atoms): 222 to 305 s each on 4 vCPUs (AMD EPYC, Intel Xeon).", "relaxation of the lowest candidates by B3LYP-D4 in C-PCM water, in PySCF, 7 runs (2 to 12 atoms): 12 to 216 s each on 4 vCPUs (AMD EPYC, Intel Xeon).", "vibrations by B3LYP-D4 in C-PCM water, in PySCF, 9 runs (2 to 12 atoms): 7 to 311 s each on 4 vCPUs (AMD EPYC).", "search by a learned potential (OrbMol-v2) plus a model of solvation, 4 runs (2 to 10 atoms): 11 to 213 s each on 4 vCPUs (AMD EPYC, Intel Xeon).", "def2-TZVPD single points in PySCF, in four functionals in SMD water, and in ωB97M-V also in C-PCM and a vacuum, 9 runs (2 to 12 atoms): 11 to 185 s each on 4 vCPUs (AMD EPYC, Intel Xeon).", "ωB97M-V/def2-QZVPPD single point in SMD water, in PySCF, 7 runs (2 to 12 atoms): 5 to 106 s each on 4 vCPUs (AMD EPYC, Intel Xeon)."]}